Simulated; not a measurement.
{"formula": "Rh3Pt", "space_group": "C2/m", "property": "electric field gradients and quadrupole couplings", "method": {"name": "r²SCAN", "program": "dft", "known_error": "These runs use's own PAW data, which differ from the ground state's."}, "notes": ["The gradients are for atoms at rest. Vzz is the tensor's principal value of largest size. A site's number counts its element's sites in the structure's order.", "Spin–orbit coupling is left out, which can move the gradients at and beside Pt. In our tests it moved some heavy elements' by next to nothing, and Bi's in Bi₂Se₃ by over half.", "We haven't compared a gradient at Pt with measurement, so the known error doesn't cover it."], "caution": "Some of these results are doubtful; see the notes after them.", "values": {"sites": {"Rh1": {"Vzz_1e21_V_per_m2": 2.21, "asymmetry": 0.75}, "Rh2": {"Vzz_1e21_V_per_m2": -1.0, "asymmetry": 0.1}, "Pt": {"Vzz_1e21_V_per_m2": -1.71, "asymmetry": 0.25, "Vzz_axis": "along b (towards a neighbouring Pt)"}}}, "structure": {"cell": {"a": 8.996, "b": 2.711, "c": 4.7, "beta": 100.03}, "sites": [["Rh", "2a", 0, 0, 0], ["Rh", "4i", 0.2524, 0, 0.7546], ["Pt", "2d", 0, 0.5, 0.5]], "relaxed_in": "r²SCAN", "starting_structure": "a calculated one from the Alexandria database"}, "ground_state": {"method": "r²SCAN", "program": "dft", "energy_above_hull_meV_per_atom": 8, "magnetic_order": "none"}, "notes_on_the_results": {"notes": ["By Löwdin's projections in the DFT code, Pt's d orbitals hold 8.84 electrons, and dxy + dx²−y² − (dxz + dyz)/2 − dz² is 0.00, with z along the axis of Vzz. These counts move charge from anions to cations, so they compare only between sites with like neighbours, and to about 0.03 electron. A positive imbalance makes Vzz more positive, but uneven p orbitals, which aren't counted, often outweigh it.", "The gradient at Pt is what is left of large parts that cancel.", "At Rh1 and Rh2, a coarser mesh of k-points may change the gradient by up to a quarter, or by 0.04 × 10²¹ V/m² where it is small.", "The remaining notes are on the crystal's structure and ground state.", "The crystal lies 8 meV per atom above another structure of this formula, one from the Materials Project in space group I4/mmm."]}, "run_times": {"this_property": ["r²SCAN single point with electric field gradients (4 atoms, 19,000 k-points): 77 s on 16 vCPUs (Intel Xeon).", "r²SCAN single point with electric field gradients on a coarser k-mesh as a check (4 atoms, 7,290 k-points): 4.1 min on 4 vCPUs (Intel Xeon).", "r²SCAN single point (4 atoms, 3,456 k-points): 21 s on 16 vCPUs (Intel Xeon).", "Together these used 42 vCPU-minutes."]}}